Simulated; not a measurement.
{"formula": "Bi2MgO4", "space_group": "C2/m", "property": "point defect", "of": {"defect": "interstitial H"}, "method": {"name": "DD-RSH-CAM supercell at one k-point, with the atoms held where r²SCAN left them after a search in PBEsol, and corrected for its size", "program": "VASP 6.6.1, with our DFT code for the band gap and the permittivities, and pydefect 0.10.1 for the correction", "known_error": "Hydrogen's levels were 0.13 eV from measured ones on average in eight semiconductors, though in wide gaps it came out deep where a shallow state is also seen."}, "notes": ["Charges from +1 to −1 were calculated, in a supercell of 56 atoms whose images lie 9.5 Å apart. There, at one mean-value k-point, away from Γ, VASP relaxed eleven defect structures with PBEsol, and then, with r²SCAN, the best at each charge that the defect held. A relaxation stops, often at its first step in the second functional, once it is predicted to gain under 4 meV more in the first or 8 meV in the second, and that gain is counted. One that runs out of steps may have up to 50 meV left. The size correction (after Kumagai and Oba) uses a static permittivity of 8 to 42 by axis.", "VASP then ran DD-RSH-CAM on four of the defect's structures and on the perfect cell, with the atoms held. Those are the states that were stable in r²SCAN or might become so, and the hybrid hasn't tested any other charge. The valence-band top is the perfect cell's highest level, moved by r²SCAN's step from its k-point to the true top, and the gap of 4.1 eV is DD-RSH-CAM's by our DFT code. These values leave out spin–orbit coupling, which narrows the ground state's gap by 0.08 eV. DD-RSH-CAM's share of exact exchange falls from 100% at short range to 21% at long range, which is the inverse of the crystal's electronic permittivity, and is half way between at 0.4 Å.", "Only its likeliest places were calculated, so a lower one may have been missed. Only the nearest neighbours are listed, so longer bonds may be left out.", "In our tests on nine oxides of Zn, Cd or main-group metals, DD-RSH-CAM's gap was always wider than the measured one, by 0.7 eV on average. So this gap may be too wide, and levels may lie nearer one edge or both than is given."], "caution": "The crystal's structure or ground state is in some doubt; see the notes after the results.", "values": {"host_band_gap_eV": 4.06, "stable_charges": [1, -1], "transition_levels": [{"charges": "+1/-1", "above_valence_band_eV": 3.68, "below_conduction_band_eV": 0.39}]}, "structure": {"cell": {"a": 10.306, "b": 3.365, "c": 6.701, "beta": 115.17}, "sites": [["Bi", "4i", 0.2051, 0, 0.2265], ["Mg", "2c", 0, 0, 0.5], ["O", "4i", 0.1679, 0, 0.8056], ["O", "4i", 0.3779, 0, 0.5502]], "relaxed_in": "r²SCAN", "starting_structure": "a calculated one from the Materials Project"}, "ground_state": {"method": "r²SCAN", "program": "our DFT code", "energy_above_hull_meV_per_atom": 49, "magnetic_order": "none"}, "notes_on_the_results": {"notes": ["As the Fermi level rises through the gap, the defect's charge goes from +1 to −1. (+1/−1) lies 3.68 eV above the valence-band top and 0.39 eV below the conduction-band bottom. It takes more than one electron at once (negative U), and there the charge 0 lies 0.29 eV higher.", "Counting from the valence-band top, the study from r²SCAN's energies, in HSE06's gap of 3.2 eV, has (+1/−1) at 2.79 eV. That puts (+1/−1) 0.43 eV below HSE06's conduction-band bottom.", "At a charge of +1, it has 1 O at 0.97 Å. At a charge of −1, it has 4 Bi at 2.52 to 2.57 Å and 7 O at 2.70 to 3.07 Å.", "The remaining notes are on the crystal's structure and ground state.", "The crystal's relaxation began in space group C2/m with 14 atoms in the primitive cell, and ended within 0.03 Å of a smaller cell in that group.", "Another structure of this formula, one built by analogy with a form of MgSb₂O₄, in space group P4_2/mbc, lies 39 meV per atom below the crystal.", "Without spin–orbit coupling, a wide gap in r²SCAN of an oxide of Bi is typically within about 10% of the measured edge of absorption."]}, "run_times": {"this_property": ["Our DFT code, r²SCAN DFPT permittivity and Born charges with their ground state (7 atoms, 108 k-points, further k-points of its own for the field's response): 9 s on 16 vCPUs (AMD EPYC).", "Our DFT code, RPA@r²SCAN dielectric matrix at one q-point with its ground state (7 atoms, 9 k-points, 944 empty bands, 150 eV screening cutoff): 10 s on 16 vCPUs (AMD EPYC).", "Our DFT code, DD-RSH-CAM single point (7 atoms, 108 k-points): 39 s on 16 vCPUs (AMD EPYC).", "Our DFT code, DD-RSH-CAM's screened stand-in single point with band energies (7 atoms, 108 k-points, bands at 3 k-points): 37 s on 16 vCPUs (Intel Xeon).", "Our DFT code, r²SCAN single point, 2 runs (7 atoms): 7 s (108 k-points) and 19 s (450 k-points) on 4 vCPUs.", "Our DFT code, HSE06 single point with band energies (7 atoms, 108 k-points, bands at 3 k-points): 45 s on 16 vCPUs (Intel Xeon).", "Our DFT code, r²SCAN single point with band energies (7 atoms, 225 k-points, bands at 4 k-points): 9 s on 4 vCPUs (Intel Xeon Platinum 8488C).", "Our DFT code, r²SCAN DFPT Γ-point phonons, permittivity and Born charges with their ground state (7 atoms, 108 k-points, further k-points of its own for the field's response): 13 s on 16 vCPUs (AMD EPYC).", "pydefect, finite-size charge corrections, 19 runs: 2 to 4 s each on 4 vCPUs, summing to 48 s.", "Its runs, timed or not, include those on the perfect crystal, and the semilocal search for the defect's structures."]}}